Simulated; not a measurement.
{"formula": "Ni8ZnGe2", "space_group": "C2/m", "property": "plasma frequency and Fermi velocity", "method": {"name": "r²SCAN", "program": "The DFT code and BoltzTraP2 26.3.1", "known_error": "In our tests on 28 metals, its plasma frequencies missed the measured ones by 13% in the median and were mostly too high, most of all in the magnets Fe and FeSn, at 1.7 and 2.6 times the measured."}, "notes": ["BoltzTraP2 interpolated the bands from 3740 irreducible k-points. The sums over the Fermi surface are at 300 K, without spin–orbit coupling. The plasma frequency is Drude's, unscreened. All electrons are taken to have one mean free path λ, which isn't calculated. Correlations that make electrons heavier are left out."], "values": {"plasma_frequency_eV": 3.82, "rms_fermi_velocity_1e5_m_per_s": 3.12, "resistivity_times_mean_free_path_1e-16_ohm_m2": 11.5, "lowest_plasma_frequency_eV": 3.6, "highest_plasma_frequency_eV": 4.1, "resistivity_times_mean_free_path_along_best_axis_1e-16_ohm_m2": 10.5, "resistivity_times_mean_free_path_along_worst_axis_1e-16_ohm_m2": 12.1}, "structure": {"cell": {"a": 12.72, "b": 3.618, "c": 5.686, "beta": 109.02}, "sites": [["Ni", "4i", 0.0921, 0, 0.4641], ["Ni", "4i", 0.1758, 0, 0.9187], ["Ni", "4i", 0.3507, 0, 0.7841], ["Ni", "4i", 0.4626, 0, 0.271], ["Zn", "2a", 0, 0, 0], ["Ge", "4i", 0.2865, 0, 0.3316]], "relaxed_in": "r²SCAN", "starting_structure": "a calculated one from the Alexandria database"}, "ground_state": {"method": "r²SCAN", "program": "dft", "energy_above_hull_meV_per_atom": 80, "magnetic_order": "none"}, "notes_on_the_results": {"notes": ["The plasma frequency is 4.10 eV at 10° from a, 3.75 at 10° from the normal to the ab plane and 3.60 along b, with a root mean square of 3.82. On their own k-mesh, these sums have 0.64 states per eV and atom at the Fermi level.", "The resistivity times λ is 10.5 × 10⁻¹⁶ Ω m² at 22° from c, 12.0 at 15° from [101] and 12.1 along b, with a harmonic mean of 11.5."]}, "run_times": {"this_property": ["r²SCAN single point with band energies, 11 runs (11 atoms, 432 k-points): from 8 s (bands at 180 k-points) to 44 s (bands at 935 k-points) on 16 vCPUs, summing to 3.8 min.", "BoltzTraP2, band interpolation and Boltzmann transport, 3 runs (11 atoms, 9 bands): from 6 s (180 irreducible k-points) to 12 s (1,318 irreducible k-points) on 4 vCPUs (AMD EPYC), summing to 25 s.", "BoltzTraP2, band interpolation and Boltzmann transport (11 atoms, 9 bands, 3,740 irreducible k-points): 35 s on 32 vCPUs (Intel Xeon).", "Together these used 80 vCPU-minutes."]}}